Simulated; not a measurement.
{"formula": "Ac2Ni2I", "space_group": "P-6m2", "property": "Bader charges", "method": {"name": "r²SCAN+rVV10, with Bader's analysis of the density", "program": "our DFT code", "known_error": "In our tests on over 100 crystals, our DFT code's and VASP's mean charges of an element differed by 0.01 e in the median, and by about 0.3 e at most, in perchlorates, where our DFT code's match a calculation with all the electrons."}, "notes": ["A Bader charge is not an oxidation state: in a salt it's usually smaller, and in an alloy it also counts how the atoms share the space.", "Our own script averages the atoms' charges, and gives any maximum of the density on a bond between two like atoms of a non-metal or metalloid to those atoms.", "Electrons between the atoms, as in an electride, count as an atom's unless the density has a maximum there.", "The values leave out spin–orbit coupling."], "values": {"mean_charges_e": {"Ac": 1.43, "Ni": -1.0, "I": -0.87}, "mean_basin_volumes_Å3": {"Ac": 28.9, "Ni": 19.2, "I": 43.8}}, "structure": {"cell": {"a": 4.181, "c": 9.251}, "sites": [["Ac", "2g", 0, 0, 0.2076], ["Ni", "1c", "1/3", "2/3", 0], ["Ni", "1e", "2/3", "1/3", 0], ["I", "1d", "1/3", "2/3", 0.5]], "relaxed_in": "r²SCAN+rVV10", "starting_structure": "a calculated one, made by putting other elements into a structure from the Materials Project or the Crystallography Open Database and relaxing it with the learned potential PET-OMat"}, "ground_state": {"method": "r²SCAN+rVV10", "program": "our DFT code", "energy_above_hull_meV_per_atom": 0, "magnetic_order": "none"}, "run_times": {"this_property": ["Our DFT code, r²SCAN+rVV10 single point with Bader charges (5 atoms, 864 k-points): 2.0 min on 4 vCPUs (Intel Xeon)."]}}